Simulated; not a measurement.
{"formula": "CaBi2O4", "space_group": "C2/m", "property": "point defect", "of": {"defect": "Sn on Bi's site"}, "method": {"name": "HSE06 supercell at one k-point, with the atoms held where r²SCAN left them after a search in PBEsol, and corrected for its size", "program": "VASP 6.6.1, with our DFT code for the band gap and the permittivities, and pydefect 0.10.1 for the correction"}, "notes": ["Charges from +1 to −1 were calculated, in a supercell of 56 atoms whose images lie 9.7 Å apart. There, at one mean-value k-point, away from Γ, VASP relaxed eight defect structures with PBEsol, and then, with r²SCAN, the best at each charge that the defect held. A relaxation stops, often at its first step in the second functional, once it is predicted to gain under 4 meV more in the first or 8 meV in the second, and that gain is counted. One that runs out of steps may have up to 50 meV left. The size correction (after Kumagai and Oba) uses a static permittivity of 7 to 43 by axis.", "Only the nearest neighbours are listed, so longer bonds may be left out.", "In such a compound of Bi, HSE06's gap may be too wide as well as too narrow, and the levels' depths err with it."], "caution": "Some of these results are doubtful; see the notes after them.", "structure": {"cell": {"a": 11.241, "b": 3.519, "c": 6.653, "beta": 112.82}, "sites": [["Ca", "2a", 0, 0, 0], ["Bi", "4i", 0.2131, 0, 0.7294], ["O", "4i", 0.1831, 0, 0.3236], ["O", "4i", 0.368, 0, 0.0434]], "relaxed_in": "r²SCAN", "starting_structure": "a calculated one from the Alexandria database"}, "values": {"host_band_gap_eV": 2.91, "stable_charges": [1, -1], "transition_levels": [{"charges": "+1/-1", "above_valence_band_eV": 2.06, "below_conduction_band_eV": 0.86}]}, "ground_state": {"method": "r²SCAN", "program": "our DFT code", "energy_above_hull_meV_per_atom": 27, "magnetic_order": "none"}, "notes_on_the_results": {"notes": ["VASP then ran HSE06 on four of the defect's structures and on the perfect cell, with the atoms held. Those are the states that were stable in r²SCAN or might become so, and the hybrid hasn't tested any other charge. The valence-band top is the perfect cell's highest level, moved by r²SCAN's step from its k-point to the true top, and the gap of 2.9 eV is HSE06's by our DFT code. These values leave out spin–orbit coupling, which narrows the ground state's gap by 0.07 eV.", "As the Fermi level rises through the gap, the defect's charge goes from +1 to −1. (+1/−1) lies 2.06 eV above the valence-band top and 0.86 eV below the conduction-band bottom. It takes more than one electron at once (negative U), and there the charge 0 lies 0.20 eV higher.", "Counting from the valence-band top, the study from r²SCAN's energies, in the same gap, has (+1/0) at 1.87 eV; (0/−1) unsettled at 2.11 eV. That study's energy at a charge of 0 isn't plain r²SCAN's, whose self-interaction tends to spread a carrier. The trapped electron's energy is taken from its orbital, as calculated in the same structure without that carrier. Not all of that study's levels are settled.", "At a charge of −1, it has 4 O at 2.18 to 2.52 Å, where Bi had 4 O at 2.14 to 2.59 Å. At a charge of +1, it has 5 O at 1.99 to 2.15 Å, where Bi had 4 O at 2.14 to 2.59 Å (of which 1 O is now 3.17 Å away), and lies 0.6 Å off the site.", "With self-interaction taken out, the study in r²SCAN traps an electron 1.04 eV from the conduction-band bottom, at a charge of 0. Methods can differ by half an eV or more on such a carrier, even on one structure.", "The remaining notes are on the crystal's structure and ground state.", "The crystal lies 27 meV per atom above another structure of this formula, one from the Materials Project in space group C2/c.", "Without spin–orbit coupling, a wide gap in r²SCAN of an oxide of Bi is typically within about 10% of the measured edge of absorption."], "on_the_method": {"known_error": "Twenty donors' levels were 0.13 eV from measured ones on average, but the eight deeper than 0.1 eV were 0.3 off and the worst 1.2."}}, "run_times": {"this_property": ["Our DFT code, r²SCAN single point (7 atoms, 80 k-points): 6 s on 4 vCPUs (AMD EPYC).", "Our DFT code, HSE06 single point with band energies (7 atoms, 80 k-points, bands at 2 k-points): 36 s on 16 vCPUs (AMD EPYC).", "Our DFT code, r²SCAN single point with band energies (7 atoms, 225 k-points, bands at 4 k-points): 9 s on 4 vCPUs (AMD EPYC).", "Our DFT code, r²SCAN DFPT Γ-point phonons, permittivity and Born charges with their ground state (7 atoms, 120 k-points, further k-points of its own for the field's response): 20 s on 16 vCPUs (AMD EPYC).", "pydefect, finite-size charge corrections, 16 runs: 2 to 3 s each on 4 vCPUs, summing to 39 s.", "Its runs, timed or not, include those on the perfect crystal, and the semilocal search for the defect's structures."]}}